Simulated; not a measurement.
{"formula": "NaBrO3", "space_group": "P2_13", "property": "the electronic and static permittivities, Born charges and optical vibrations at Γ", "method": {"name": "the dielectric response, starting from the crystal as relaxed in PBE0", "program": "our DFT code", "run_in": "PBE0", "as_run": ["Our DFT code calculated the response to a field and the vibrations at Γ by perturbation theory in PBE0, for the relaxed crystal. The force constants come from a coarser k-mesh than usual, and are corrected by the change that r²SCAN shows between the two."], "by_quantity": ["birefringence: PBE0, of the electrons alone, at long wavelengths; in size", "refractive index: PBE0, of the electrons alone, at long wavelengths"], "in_general": "Perturbation theory gives the electronic permittivity and, except in most magnets, the Born charges. Where it can't take the ground state's functional, another stands in. Harmonic vibrations give the ions' part. Against measurements, r²SCAN's electronic permittivity was typically 5% off (HSE06's 2%), at worst 31% high or 66% low, and the top frequency 3%. Across 120 crystals, r²SCAN's static permittivity was typically 4% off below 20, and 21% above. Our DFT code gives the electrons' response and force constants. A repeat uses VASP. Our own scripts take slopes where runs give only forces or Berry phases, impose symmetry and sum rules, find the modes, and apply Gonze and Lee's formulas."}, "notes": ["Our DFT code calculated the response to a field and the vibrations at Γ by perturbation theory in PBE0, for the relaxed crystal. The force constants come from a coarser k-mesh than usual, and are corrected by the change that r²SCAN shows between the two."], "structure": {"cell": {"a": 6.737}, "sites": [["Na", "4a", 0.078, 0.078, 0.078], ["Br", "4a", 0.4051, 0.4051, 0.4051], ["O", "12b", 0.0046, 0.2117, 0.4045]], "relaxed_in": "PBE0", "starting_structure": "a measured one from the Crystallography Open Database"}, "values": {"electronic_permittivity": 2.48, "static_permittivity": 5.9, "refractive_index": 1.574, "birefringence": 0, "lowest_optical_vibration_at_Γ_in_cm⁻¹": 67, "highest_vibration_at_Γ_without_the_longitudinal_shift_in_cm⁻¹": 867, "highest_vibration_at_Γ_with_the_longitudinal_shift_in_cm⁻¹": 885}, "notes_on_the_results": {"notes": ["Electronic permittivity ε∞, with the ions held: 2.48. Well below the gap and above the vibrations, the mean gives a refractive index of 1.574.", "Born charges in e, as means over directions: Na +1.18, Br +2.47 (principal values +1.90, +2.76 and +2.76), O −1.22 (principal values −1.98, −0.86 and −0.81).", "Static permittivity, with the ions free and the cell held: 5.88. Of the 3.40 that the ions add to the mean, 0.80 comes from the vibration at 126 cm⁻¹ (kinetic energy 53% O and 43% Na), 0.77 from that at 149 cm⁻¹ (56% Na and 41% O) and 0.45 from that at 166 cm⁻¹ (65% Na, 22% O and 13% Br). The lowest vibration that adds 0.1 or more is at 79 cm⁻¹ (51% Br, 31% O and 18% Na), and adds 0.36. The polar vibrations' mean frequency, weighted by what each adds and taken over inverse squares, is 134 cm⁻¹.", "Optical vibrations at Γ, without the longitudinal shift, run from 67 to 867 cm⁻¹, and number 57. The lowest one's kinetic energy is 48% Br, 39% O and 14% Na, and the highest one's 86% O and 14% Br. With the field that a long polar wave brings, the highest frequency in any direction is 885 cm⁻¹, and that vibration's kinetic energy is 80% O and 20% Br."]}, "run_times": {"this_calculation": ["Our DFT code, PBE0 DFPT Γ-point phonons with their ground state (20 atoms, 3×3×3 k-mesh): 7.7 min on 32 vCPUs (AMD EPYC).", "Our DFT code, r²SCAN DFPT Γ-point phonons with their ground state, 2 runs (20 atoms): 51 s (3×3×3 k-mesh) and 63 s (32 k-points) on 16 vCPUs (AMD EPYC).", "Our DFT code, PBE0 single point (20 atoms, 3×3×3 k-mesh): 24 s on 16 vCPUs (AMD EPYC).", "Our DFT code, PBE0 DFPT permittivity and Born charges with their ground state (20 atoms, 3×3×3 k-mesh): 95 s on 32 vCPUs (Intel Xeon).", "Together these used 5.6 vCPU-hours."]}}